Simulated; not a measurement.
{"material": "amorphous Sc₀.₆Y₀.₄O₁.₅ on 4H-SiC", "family": "amorphous insulators on GaN and silicon carbide", "design": {"channel": "4H-SiC", "host": "Sc", "guest": "Y", "share": 0.4, "nitrogen": 0}, "what": "one cell of amorphous Sc₀.₆Y₀.₄O₁.₅", "formula": "Sc24Y16O60", "method": "Quenched from the melt with the learned potential PET-MAD, which also gave the vibrations, and relaxed with its cell in r²SCAN (our DFT code). The gap with vibrations is from one snapshot, so its difference from the gap at rest is noisy. A gap is at Γ. It passes over one filled level for every 20 anions, and up to as many empty ones that are spread over fewer than ten atoms. The optical permittivity is from r²SCAN in VASP.", "check_against_measurements": {"summary": "Barriers for holes were compared with 18 photoemission values from three groups, mostly of simple oxides on GaN. A change of insulator within one group's values was 0.63 eV off, against 1.03 eV for predicting no change, but among the metal oxides alone it was hardly better than predicting no change. Barriers for electrons failed the same check (1.6 eV off, no better than no change), and oxynitrides, the interface's own dipole and the other properties are unchecked.", "properties": {"barrier for holes": {"bar": "missed, with an error in a change of 0.63 eV, where 0.5 was allowed and predicting no change gives 1.03", "least_change_taken_as_resolved": "0.65 eV"}}, "failed": {"barrier for electrons": "an error in a change of 1.63 eV, against a bar of 0.50 and 1.60 for predicting no change"}}, "known_limit": "Against 12 measured cases on GaN and SiC, ten of this method's conduction edges were within about 0.8 eV, as often high as low. MgO's was about 3 eV too low, and that of an oxide of Al and Ti 1.5 eV too high. So a change in the barrier for electrons between insulators was no better than predicting none.", "caveats": ["By our own rule, a cell is partly crystallised if its cations' strongest Bragg peak is over half a perfect crystal's. Glassy ones have 0.15 to 0.4 of it, and some lie between.", "The hybrid's gaps of these glasses can miss those of real films by about 2 eV either way. Silica's is 9.9 eV against a measured 8.9 (Afanas'ev and Stesmans, 2000), and MgO's barriers on GaN are 2.3 eV for holes and 0.1 for electrons, against a measured 1.2 and 2.8 (Supardan and colleagues, 2019)."], "quench_ps": 13.8, "partly_crystallised": false, "density_g_cm3": 4.232, "optical_permittivity_zz": 3.971, "gap_ev": {"r2scan": 4.272, "hse06": 5.371, "dielectric_dependent_pbe0": 6.135, "dielectric_dependent_pbe0_with_vibrations": 5.793}, "cations": {"Sc": {"anions_around": 5.792, "median_bond_angstrom": 2.112}, "Y": {"anions_around": 6.438, "median_bond_angstrom": 2.276}}, "largest_force_left_ev_angstrom": 0.028, "structure_from_learned_potential": {"lattice_angstrom": [[11.075, 0.0, 0.0], [0.0, 11.075, 0.0], [0.0, 0.0, 11.075]], "sites_fractional": [["O", 0.2351, 0.9183, 0.1166], ["Y", 0.0329, 0.8394, 0.0227], ["O", 0.2121, 0.4944, 0.4087], ["O", 0.1312, 0.9318, 0.8828], ["Sc", 0.2844, 0.5818, 0.891], ["Y", 0.1513, 0.6169, 0.1583], ["O", 0.7242, 0.3553, 0.0314], ["Sc", 0.3746, 0.1647, 0.233], ["O", 0.5981, 0.8681, 0.0675], ["O", 0.6476, 0.9671, 0.7873], ["Sc", 0.4674, 0.0162, 0.4518], ["O", 0.6771, 0.654, 0.9262], ["Y", 0.6589, 0.9673, 0.2407], ["O", 0.7194, 0.3664, 0.2757], ["O", 0.4764, 0.3199, 0.1376], ["Sc", 0.2545, 0.0304, 0.9704], ["Sc", 0.1762, 0.1407, 0.4735], ["Sc", 0.9288, 0.155, 0.3374], ["O", 0.5581, 0.5935, 0.1283], ["Sc", 0.7993, 0.5691, 0.593], ["O", 0.1323, 0.6627, 0.7167], ["O", 0.093, 0.6567, 0.9749], ["Y", 0.1752, 0.8836, 0.3235], ["Sc", 0.4101, 0.2735, 0.9637], ["O", 0.406, 0.9518, 0.6047], ["O", 0.2536, 0.2567, 0.344], ["O", 0.1213, 0.9152, 0.6323], ["O", 0.4126, 0.9862, 0.9088], ["O", 0.2981, 0.4621, 0.632], ["Y", 0.1166, 0.2953, 0.0196], ["Y", 0.006, 0.5356, 0.8401], ["O", 0.8465, 0.821, 0.9835], ["Sc", 0.7191, 0.7291, 0.0829], ["O", 0.5203, 0.0873, 0.1369], ["O", 0.0528, 0.0341, 0.3714], ["O", 0.5454, 0.2125, 0.8618], ["O", 0.2904, 0.7251, 0.2612], ["O", 0.7518, 0.1366, 0.2799], ["O", 0.5487, 0.3896, 0.5667], ["Y", 0.7466, 0.7887, 0.8028], ["Sc", 0.6167, 0.494, 0.9625], ["Sc", 0.4028, 0.49, 0.1411], ["Sc", 0.8705, 0.4178, 0.1486], ["O", 0.2772, 0.1817, 0.0765], ["O", 0.4999, 0.1892, 0.3746], ["O", 0.0022, 0.5135, 0.2504], ["Y", 0.4328, 0.0999, 0.7292], ["O", 0.3029, 0.0309, 0.3698], ["Sc", 0.0038, 0.776, 0.6372], ["Y", 0.41, 0.8131, 0.1249], ["O", 0.6642, 0.6869, 0.6399], ["O", 0.0351, 0.7768, 0.2187], ["O", 0.836, 0.15, 0.5098], ["O", 0.4276, 0.455, 0.9442], ["O", 0.8213, 0.2039, 0.7561], ["O", 0.9561, 0.6456, 0.5108], ["O", 0.0095, 0.1492, 0.9351], ["Sc", 0.6553, 0.3053, 0.7142], ["Sc", 0.9353, 0.2808, 0.6018], ["O", 0.3151, 0.2088, 0.5896], ["O", 0.7903, 0.5796, 0.1693], ["O", 0.0402, 0.426, 0.6654], ["Sc", 0.1334, 0.5515, 0.567], ["O", 0.03, 0.277, 0.4378], ["O", 0.6352, 0.463, 0.7873], ["Y", 0.3806, 0.356, 0.4696], ["O", 0.1966, 0.7296, 0.4879], ["Sc", 0.6383, 0.5244, 0.2792], ["Y", 0.6754, 0.257, 0.4444], ["O", 0.3837, 0.6779, 0.7842], ["Y", 0.2889, 0.8007, 0.6541], ["O", 0.0874, 0.1846, 0.6512], ["O", 0.496, 0.8762, 0.3186], ["O", 0.4427, 0.6927, 0.5302], ["Y", 0.0226, 0.037, 0.7586], ["O", 0.6542, 0.9582, 0.4813], ["O", 0.7238, 0.6015, 0.4207], ["Sc", 0.2083, 0.3159, 0.7156], ["O", 0.2201, 0.43, 0.1484], ["Y", 0.8945, 0.6712, 0.3188], ["O", 0.9456, 0.3981, 0.9773], ["O", 0.3266, 0.6441, 0.052], ["O", 0.5968, 0.1564, 0.6152], ["O", 0.2848, 0.1976, 0.8412], ["O", 0.1795, 0.4246, 0.8721], ["Sc", 0.3324, 0.6344, 0.4034], ["Sc", 0.592, 0.0208, 0.956], ["Y", 0.6141, 0.7682, 0.4595], ["Sc", 0.6475, 0.2323, 0.1479], ["O", 0.7864, 0.3864, 0.5848], ["Sc", 0.1158, 0.3727, 0.3047], ["O", 0.8765, 0.9111, 0.6884], ["O", 0.7475, 0.7983, 0.2706], ["O", 0.7356, 0.1124, 0.0277], ["O", 0.8856, 0.6555, 0.7382], ["Y", 0.4996, 0.5611, 0.675], ["Sc", 0.8442, 0.2249, 0.9366], ["O", 0.454, 0.5052, 0.3284], ["Sc", 0.7349, 0.0342, 0.6308], ["O", 0.9908, 0.2725, 0.194]]}, "structure_after_r2scan": {"lattice_angstrom": [[11.11, -0.156, 0.202], [-0.156, 11.087, 0.209], [0.202, 0.209, 11.036]], "sites_fractional": [["O", 0.2279, 0.9219, 0.1184], ["Y", 0.038, 0.8284, 0.0247], ["O", 0.196, 0.5145, 0.3862], ["O", 0.1331, 0.933, 0.8828], ["Sc", 0.2855, 0.5786, 0.908], ["Y", 0.161, 0.6176, 0.1748], ["O", 0.7244, 0.352, 0.0299], ["Sc", 0.3704, 0.164, 0.2351], ["O", 0.6026, 0.8675, 0.0607], ["O", 0.6496, 0.966, 0.7906], ["Sc", 0.47, 0.012, 0.4459], ["O", 0.6808, 0.6507, 0.9261], ["Y", 0.6687, 0.9676, 0.2247], ["O", 0.7138, 0.3662, 0.2745], ["O", 0.474, 0.3171, 0.136], ["Sc", 0.2489, 0.0361, 0.9712], ["Sc", 0.1737, 0.1378, 0.4792], ["Sc", 0.9295, 0.1523, 0.3427], ["O", 0.5684, 0.5785, 0.1241], ["Sc", 0.7905, 0.5663, 0.6022], ["O", 0.1238, 0.664, 0.7089], ["O", 0.1043, 0.6489, 0.9813], ["Y", 0.1722, 0.8845, 0.3268], ["Sc", 0.4084, 0.2747, 0.9629], ["O", 0.4043, 0.9556, 0.6071], ["O", 0.2554, 0.2608, 0.3474], ["O", 0.1218, 0.9195, 0.6293], ["O", 0.41, 0.9873, 0.9187], ["O", 0.29, 0.4642, 0.6093], ["Y", 0.1158, 0.2959, 0.0203], ["Y", 0.0101, 0.5394, 0.8394], ["O", 0.8543, 0.815, 0.9795], ["Sc", 0.7184, 0.7245, 0.0813], ["O", 0.5147, 0.0828, 0.1415], ["O", 0.053, 0.0342, 0.3747], ["O", 0.5453, 0.2123, 0.8626], ["O", 0.2967, 0.7382, 0.2653], ["O", 0.7525, 0.1373, 0.2828], ["O", 0.5456, 0.3886, 0.5731], ["Y", 0.7465, 0.7885, 0.8008], ["Sc", 0.6213, 0.4883, 0.9574], ["Sc", 0.4077, 0.4882, 0.1435], ["Sc", 0.8706, 0.4167, 0.15], ["O", 0.2742, 0.1828, 0.0797], ["O", 0.5014, 0.1919, 0.3738], ["O", 0.9976, 0.508, 0.2487], ["Y", 0.4288, 0.1024, 0.7268], ["O", 0.3035, 0.0307, 0.3702], ["Sc", 0.0016, 0.7769, 0.6301], ["Y", 0.4084, 0.8314, 0.1206], ["O", 0.6626, 0.6917, 0.6409], ["O", 0.0387, 0.7719, 0.2232], ["O", 0.8361, 0.1496, 0.5128], ["O", 0.4313, 0.4568, 0.9395], ["O", 0.8206, 0.2109, 0.761], ["O", 0.9527, 0.6453, 0.5095], ["O", 0.0105, 0.1507, 0.9343], ["Sc", 0.6578, 0.3055, 0.7152], ["Sc", 0.9336, 0.2813, 0.6051], ["O", 0.312, 0.2078, 0.5924], ["O", 0.7938, 0.5792, 0.1691], ["O", 0.0377, 0.425, 0.6676], ["Sc", 0.1257, 0.5545, 0.5582], ["O", 0.0317, 0.273, 0.4396], ["O", 0.6483, 0.4693, 0.7766], ["Y", 0.3877, 0.3525, 0.4679], ["O", 0.1977, 0.7345, 0.488], ["Sc", 0.6385, 0.5233, 0.2822], ["Y", 0.6779, 0.2532, 0.4464], ["O", 0.3738, 0.6715, 0.7818], ["Y", 0.2858, 0.7992, 0.6536], ["O", 0.0845, 0.1844, 0.6534], ["O", 0.5043, 0.88, 0.3179], ["O", 0.4438, 0.6936, 0.5308], ["Y", 0.02, 0.0314, 0.7617], ["O", 0.6533, 0.9589, 0.4854], ["O", 0.7192, 0.597, 0.4253], ["Sc", 0.2043, 0.3183, 0.7124], ["O", 0.2217, 0.4311, 0.1402], ["Y", 0.892, 0.6638, 0.318], ["O", 0.9469, 0.3952, 0.978], ["O", 0.3392, 0.6487, 0.0616], ["O", 0.5998, 0.157, 0.6193], ["O", 0.2858, 0.2018, 0.8424], ["O", 0.1819, 0.4263, 0.8666], ["Sc", 0.3345, 0.639, 0.4048], ["Sc", 0.5913, 0.0263, 0.9512], ["Y", 0.6188, 0.7698, 0.4561], ["Sc", 0.6417, 0.2318, 0.1534], ["O", 0.7871, 0.3828, 0.5779], ["Sc", 0.1161, 0.371, 0.3024], ["O", 0.8763, 0.9114, 0.6827], ["O", 0.7465, 0.7949, 0.2676], ["O", 0.7324, 0.109, 0.036], ["O", 0.8828, 0.6541, 0.7389], ["Y", 0.4958, 0.5608, 0.6758], ["Sc", 0.8468, 0.2259, 0.9395], ["O", 0.4506, 0.5079, 0.3284], ["Sc", 0.7328, 0.0301, 0.6285], ["O", 0.9914, 0.272, 0.1963]]}, "run_times": ["r²SCAN and HSE06 on the channel's crystal in our DFT code (8 atoms): 8 s on 16 vCPUs (Intel Xeon).", "melt, quench and vibrations of the glass with PET-MAD, 6 runs (100 atoms): 2,386 to 2,491 s each on 4 vCPUs (AMD EPYC).", "r²SCAN relaxation of the glass in our DFT code, 6 runs (100 atoms): 140 to 402 s each on 16 vCPUs (AMD EPYC, Intel Xeon).", "levels of the glass in our DFT code, once with HSE06 and twice with dielectric-dependent PBE0, 6 runs (100 atoms): 221 to 456 s each on 16 vCPUs (AMD EPYC, Intel Xeon).", "melt and quench of the insulator on the channel with PET-MAD, 10 runs (280 atoms): 610 to 1,450 s each on 16 vCPUs (AMD EPYC, Intel Xeon).", "r²SCAN relaxation of the stack in our DFT code, 10 runs (376 atoms): 204 to 791 s each on 16 vCPUs (AMD EPYC, Intel Xeon)."]}